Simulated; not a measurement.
{"formula": "C7H3N4I", "space_group": "P2_1", "property": "relaxed structure and formation energy", "method": {"name": "r²SCAN+rVV10", "program": "dft", "known_error": "On molecular and organic crystals with hydrogen in our tests, none with a Hubbard U, it put 14 formation energies 0.1 eV per atom below their measured enthalpies, and made volumes 5% too small, on average. Its competing phases and elements may have used any of our builds. Put on one zero, their energies agreed within 0.13 meV per atom in nine of ten, but about one magnetic run in fifty ended in another state."}, "notes": ["A learned potential took the relaxation's first steps, and DFT finished it. No distortion of lower symmetry was looked for, except any that an order of spins or orbitals brings, so the crystal may be unstable against one.", "The values with spin–orbit coupling rest on a further run, with no atom moved. All the others leave it out.", "The hull is built from a list of measured and predicted phases of these elements, in the same method. Most of those were relaxed by a learned potential and then loosely by DFT, which in a few left the potential's cell as it was.", "The formation energy leaves out zero-point energy, which matters with so much hydrogen.", "The cohesive energy is relative to free atoms, and not to free molecules.", "An organic compound can lie far above the hull and still keep, since its bonds change only over high barriers.", "A label such as C1 counts that element's sites, in the structure's order.", "The formation energy is relative to graphite, H₂ molecules, N₂ molecules and solid I₂.", "Our list of phases has no other structure of this formula, so none was compared.", "In a crystal of molecules, the gap in r²SCAN+rVV10 was typically 35 to 45% narrower than by G₀W₀ in our tests."], "values": {"formation_energy_eV_per_atom": 0.257, "energy_above_hull_meV_per_atom": 418, "cohesive_energy_eV_per_atom": 5.18, "band_gap_eV": 2.76, "gap_is_direct": false, "least_direct_gap_eV": 2.92, "density_g_per_cm3": 2.32, "volume_Å3_per_atom": 12.88, "magnetic_order": "none", "formation_energy_with_spin_orbit_eV_per_atom": 0.258, "band_gap_with_spin_orbit_eV": 2.74, "least_direct_gap_with_spin_orbit_eV": 2.87, "dimensions_of_bonding": 0, "is_polar": true, "nearest_neighbours_Å": {"C–H": 1.08, "C–N": 1.16, "N–N": 1.3, "C–I": 2.07}, "neighbours": {"C1, C2 and C3": "1 H at 1.08 Å and 2 C at 1.37 to 1.41 Å (C–C–C 118 to 121°)", "C4": "1 N at 1.37 Å, 1 C at 1.37 Å (N–C–C 117°) and 1 I at 2.07 Å", "C5 and C6": "1 N at 1.35 to 1.38 Å and 2 C at 1.39 to 1.40 Å", "C7": "1 N at 1.16 Å and 1 C at 1.40 Å (N–C–C 179°)", "H1, H2 and H3": "1 C at 1.08 Å", "N1": "2 C at 1.37 and 1.38 Å and 1 N at 1.37 Å", "N2": "1 C at 1.16 Å", "N3": "1 N at 1.30 Å and 1 C at 1.35 Å (N–N–C 110°)", "N4": "2 N at 1.30 and 1.37 Å (107° apart)", "I": "1 C at 2.07 Å"}, "lowest_mixture_of_other_formulas": [{"formula": "C", "share_of_atoms": 0.467}, {"formula": "NH4I", "space_group": "P4/nmm", "share_of_atoms": 0.25, "formation_energy_eV_per_atom": -0.499, "structure_is_from": "the Materials Project"}, {"formula": "N2", "space_group": "P4_2/mnm", "share_of_atoms": 0.217, "formation_energy_eV_per_atom": -0.047, "structure_is_from": "the Materials Project"}, {"formula": "NH4I3", "space_group": "Pnma", "share_of_atoms": 0.067, "formation_energy_eV_per_atom": -0.387, "structure_is_from": "the Materials Project"}], "energy_above_that_mixture_meV_per_atom": 418}, "measured": ["Measured at 100 K: a = 4.325 Å, b = 6.907 Å, c = 13.398 Å and β = 97.72° (Journal of Organic Chemistry, 2009; COD 4024218). The relaxed volume is 2.6% smaller. In the measured cell, the relaxed fractional coordinates put every atom but H within 0.08 Å of its measured place, and every H within 0.22 Å. A measured place of H is often rough, above all where it was found with X-rays, which hardly see H and put it too near the atom that it is bonded to.", "Measured: volume 13.22 Å³/atom (100 K, diffraction)."], "structure": {"cell": {"a": 4.292, "b": 6.9, "c": 13.168, "beta": 97.75}, "sites": [["C", "2a", 0.0119, 0, 0.271], ["C", "2a", 0.0267, 0.2507, 0.8596], ["C", "2a", 0.0865, 0.9267, 0.1771], ["C", "2a", 0.1728, 0.396, 0.6714], ["C", "2a", 0.2175, 0.1473, 0.8011], ["C", "2a", 0.3814, 0.9711, 0.8089], ["C", "2a", 0.3998, 0.8356, 0.8889], ["H", "2a", 0.0272, 0.6922, 0.0686], ["H", "2a", 0.1021, 0.1396, 0.2989], ["H", "2a", 0.2349, 0.0114, 0.1336], ["N", "2a", 0.2836, 0.2208, 0.7093], ["N", "2a", 0.4126, 0.7237, 0.9549], ["N", "2a", 0.4687, 0.449, 0.2745], ["N", "2a", 0.4769, 0.0972, 0.6651], ["I", "2a", 0.2983, 0.4913, 0.5334]], "relaxed_in": "r²SCAN+rVV10", "before_relaxation": {"source": "a measured one from the Crystallography Open Database", "space_group": "P2_1", "cell": {"a": 4.325, "b": 6.907, "c": 13.398, "beta": 97.72}, "sites": [["C", "2a", 0.0126, 0, 0.2764], ["C", "2a", 0.025, 0.2557, 0.8557], ["C", "2a", 0.0881, 0.929, 0.1823], ["C", "2a", 0.1707, 0.3935, 0.6687], ["C", "2a", 0.2158, 0.1477, 0.7987], ["C", "2a", 0.3779, 0.9724, 0.8085], ["C", "2a", 0.3967, 0.8387, 0.8899], ["H", "2a", 0.0232, 0.7094, 0.0814], ["H", "2a", 0.0903, 0.1222, 0.3009], ["H", "2a", 0.2193, 0.0036, 0.1457], ["N", "2a", 0.2812, 0.2176, 0.7079], ["N", "2a", 0.4113, 0.7297, 0.9558], ["N", "2a", 0.4723, 0.4454, 0.2736], ["N", "2a", 0.4738, 0.0937, 0.6647], ["I", "2a", 0.2966, 0.4823, 0.5314]]}}, "notes_on_the_results": {"notes": ["The strongest bonds, judged by their lengths, form separate C₇H₃N₄I groups, and the shortest contact between those is H–N at 2.39 Å. Between atoms other than H it is N–I at 3.00 Å.", "No moments survive from a start with parallel spins.", "The band gap is indirect, from the zone-boundary point k = (0.5, 0, −0.5) to the zone-boundary point k = (0, 0, 0.5). The least direct gap lies at the zone-boundary point k = (0.5, 0, −0.5). Here k is in the reciprocal axes of the conventional cell."]}, "run_times": {"relaxation_and_ground_state": ["The learned potential PET-MAD, first guess at the structure, which DFT may not use (30 atoms): 32 s on 4 vCPUs (AMD EPYC).", "r²SCAN+rVV10 single point (30 atoms, 30 k-points, spin-polarised): 10 s on 16 vCPUs (Intel Xeon).", "r²SCAN+rVV10 single point (30 atoms, 16 k-points): 11 s on 4 vCPUs (AMD EPYC).", "r²SCAN+rVV10 relaxation, 2 runs (30 atoms): 19 s (112 k-points, 2 steps) and 29 s (30 k-points, 14 steps) on 16 vCPUs (AMD EPYC).", "r²SCAN+rVV10 single point with band energies, 3 runs (30 atoms, 30 k-points): from 10 s (bands at 26 k-points) to 16 s (bands at 86 k-points) on 16 vCPUs (AMD EPYC), summing to 37 s.", "r²SCAN+rVV10+SOC single point with band energies (30 atoms, 16 k-points, bands at 14 k-points): 13 s on 16 vCPUs (AMD EPYC).", "Together these used 32 vCPU-minutes."]}}